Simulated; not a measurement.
{"formula": "CsAuCl3", "space_group": "I4/mmm", "property": "cell", "units": {"volume": "Å³ per atom", "a": "Å", "c": "Å"}, "notes": ["The measured volume is a single paper's, mostly at room temperature, and other papers' can differ from it by 1 or 2%.", "A calculated cell leaves out zero-point and thermal expansion, unless its method names them.", "The starting structure is a measured one from the Crystallography Open Database, with 10 atoms in the primitive cell.", "A method without structure_from relaxed the crystal itself. Its time sums all of its runs on this crystal, with any search of magnetic orders. A method with structure_from starts from that ground state, whose runs its time leaves out, and so does one with relaxed_again_from, which then relaxes the crystal by its own method. Runs on elements and free atoms, which many crystals share, are mostly left out too. Machines differ, so like runs' times can differ severalfold. K-points are counted before symmetry."], "calculated": {"the local density approximation": [{"method": "LDA", "program": "our DFT code", "values": {"volume": 26.82, "a": 7.147, "c": 10.501}, "vCPU_hours": 0.1, "longest_run": "Our DFT code, LDA relaxation (10 atoms, 75 k-points, 7 steps): 16 s on 4 vCPUs (Intel Xeon)"}], "GGAs": [{"method": "AM05", "program": "VASP 6.6.1", "values": {"volume": 31.49, "a": 7.513, "c": 11.16}}, {"method": "BLYP", "program": "our DFT code", "values": {"volume": 36.39, "a": 7.897, "c": 11.67}, "vCPU_hours": 0.093, "longest_run": "Our DFT code, BLYP relaxation (10 atoms, 75 k-points, 7 steps): 18 s on 4 vCPUs (Intel Xeon)"}, {"method": "PBE", "program": "VASP 6.6.1", "values": {"volume": 32.92, "a": 7.632, "c": 11.304}}, {"method": "PBE", "program": "our DFT code", "values": {"volume": 32.89, "a": 7.63, "c": 11.302}, "vCPU_hours": 0.12, "longest_run": "Our DFT code, PBE single point with band energies (10 atoms, 75 k-points, bands at 60 k-points): 20 s on 4 vCPUs (Intel Xeon)"}, {"method": "PBEsol", "program": "our DFT code", "values": {"volume": 29.08, "a": 7.327, "c": 10.835}, "vCPU_hours": 0.07, "longest_run": "Our DFT code, PBEsol single point with band energies (10 atoms, 75 k-points, bands at 62 k-points): 15 s on 4 vCPUs (Intel Xeon)"}, {"method": "PBEsol", "program": "VASP 6.6.1", "values": {"volume": 29.14, "a": 7.331, "c": 10.842}}, {"method": "revPBE", "program": "our DFT code", "values": {"volume": 38.19, "a": 8.022, "c": 11.868}, "vCPU_hours": 0.12, "longest_run": "Our DFT code, revPBE relaxation (10 atoms, 75 k-points, 6 steps): 20 s on 4 vCPUs (Intel Xeon)"}, {"method": "RPBE", "program": "our DFT code", "values": {"volume": 39.27, "a": 8.106, "c": 11.952}, "vCPU_hours": 0.096, "longest_run": "Our DFT code, RPBE relaxation (10 atoms, 75 k-points, 7 steps): 21 s on 4 vCPUs (Intel Xeon)"}], "GGAs with dispersion forces": [{"method": "BEEF-vdW", "program": "VASP 6.6.1", "values": {"volume": 34.2, "a": 7.75, "c": 11.387}}, {"method": "optB86b-vdW", "program": "VASP 6.6.1", "values": {"volume": 29.47, "a": 7.372, "c": 10.843}}, {"method": "optB88-vdW", "program": "VASP 6.6.1", "values": {"volume": 29.9, "a": 7.412, "c": 10.885}}, {"method": "PBE+D3", "program": "our DFT code", "values": {"volume": 30.22, "a": 7.427, "c": 10.955}, "vCPU_hours": 0.078, "longest_run": "Our DFT code, PBE+D3 single point with band energies (10 atoms, 75 k-points, bands at 7 k-points): 13 s on 4 vCPUs (AMD EPYC)"}, {"method": "rev-vdW-DF2", "program": "VASP 6.6.1", "values": {"volume": 29.67, "a": 7.387, "c": 10.873}}, {"method": "revPBE+D3", "program": "our DFT code", "values": {"volume": 31.06, "a": 7.496, "c": 11.054}, "vCPU_hours": 0.093, "longest_run": "Our DFT code, revPBE+D3 single point with band energies (10 atoms, 75 k-points, bands at 60 k-points): 22 s on 4 vCPUs (Intel Xeon)"}, {"method": "rVV10", "program": "VASP 6.6.1", "values": {"volume": 29.94, "a": 7.419, "c": 10.879}}, {"method": "vdW-DF-cx", "program": "VASP 6.6.1", "values": {"volume": 29.23, "a": 7.353, "c": 10.814}}, {"method": "vdW-DF2", "program": "VASP 6.6.1", "values": {"volume": 32.96, "a": 7.672, "c": 11.199}}, {"method": "vdW-DF3-opt2", "program": "VASP 6.6.1", "values": {"volume": 29.23, "a": 7.353, "c": 10.81}}], "meta-GGAs": [{"method": "LAK", "program": "VASP 6.6.1", "values": {"volume": 31.12, "a": 7.527, "c": 10.987}}, {"method": "MS2", "program": "VASP 6.6.1", "values": {"volume": 30.75, "a": 7.474, "c": 11.012}}, {"method": "revTPSS", "program": "VASP 6.6.1", "values": {"volume": 31.1, "a": 7.492, "c": 11.082}}, {"method": "r²SCAN", "program": "our DFT code", "values": {"volume": 30.56, "a": 7.463, "c": 10.972}, "vCPU_hours": 0.1, "longest_run": "Our DFT code, r²SCAN single point with band energies (10 atoms, 75 k-points, bands at 28 k-points): 20 s on 4 vCPUs (Intel Xeon)"}, {"method": "r²SCAN", "program": "VASP 6.6.1", "values": {"volume": 30.52, "a": 7.456, "c": 10.979}}, {"method": "r²SCAN", "program": "ABINIT 10.8.3", "values": {"volume": 30.48, "a": 7.451, "c": 10.981}}, {"method": "r²SCAN+D3", "program": "our DFT code", "values": {"volume": 29.56, "a": 7.378, "c": 10.862}, "vCPU_hours": 0.078, "longest_run": "Our DFT code, r²SCAN+D3 single point with band energies (10 atoms, 75 k-points, bands at 63 k-points): 17 s on 4 vCPUs (Intel Xeon)"}, {"method": "r²SCAN+D4", "program": "our DFT code", "values": {"volume": 29.88, "a": 7.403, "c": 10.904}, "vCPU_hours": 0.072, "longest_run": "Our DFT code, r²SCAN+D4 single point with band energies (10 atoms, 75 k-points, bands at 63 k-points): 29 s on 4 vCPUs (Intel Xeon)"}, {"method": "r²SCAN+rVV10", "program": "our DFT code", "values": {"volume": 29.1, "a": 7.342, "c": 10.799}, "vCPU_hours": 0.094, "longest_run": "Our DFT code, r²SCAN+rVV10 relaxation (10 atoms, 3×3×3 k-mesh, 6 steps): 16 s on 4 vCPUs (Intel Xeon)"}, {"method": "r²SCAN-L", "program": "VASP 6.6.1", "values": {"volume": 30.47, "a": 7.459, "c": 10.954}}, {"method": "SCAN", "program": "VASP 6.6.1", "values": {"volume": 30.3, "a": 7.456, "c": 10.899}}], "hybrid functionals": [{"method": "B3LYP", "program": "our DFT code", "values": {"volume": 35.4, "a": 7.851, "c": 11.489}, "vCPU_hours": 0.45, "longest_run": "Our DFT code, B3LYP relaxation (10 atoms, 3×3×3 k-mesh, 6 steps): 40 s on 16 vCPUs (AMD EPYC)"}, {"method": "HSE06", "program": "our DFT code", "values": {"volume": 32.9, "a": 7.66, "c": 11.214}, "vCPU_hours": 0.61, "longest_run": "Our DFT code, HSE06 relaxation (10 atoms, 3×3×3 k-mesh, 6 steps): 53 s on 16 vCPUs (Intel Xeon)"}, {"method": "HSE06", "program": "VASP 6.6.1", "values": {"volume": 32.5, "a": 7.639, "c": 11.138}}, {"method": "HSE06+D3", "program": "our DFT code", "values": {"volume": 29.61, "a": 7.395, "c": 10.83}, "vCPU_hours": 0.39, "longest_run": "Our DFT code, HSE06+D3 relaxation (10 atoms, 3×3×3 k-mesh, 5 steps): 27 s on 16 vCPUs (Intel Xeon)"}, {"method": "HSEsol", "program": "our DFT code", "values": {"volume": 29.96, "a": 7.416, "c": 10.895}, "vCPU_hours": 1.2, "longest_run": "Our DFT code, HSEsol single point with band energies (10 atoms, 75 k-points, bands at 6 k-points): 3.1 min on 16 vCPUs (Intel Xeon)"}, {"method": "PBE0", "program": "our DFT code", "values": {"volume": 32.91, "a": 7.667, "c": 11.198}, "vCPU_hours": 0.57, "longest_run": "Our DFT code, PBE0 relaxation (10 atoms, 3×3×3 k-mesh, 6 steps): 52 s on 16 vCPUs (Intel Xeon)"}, {"method": "r²SCAN0", "program": "our DFT code", "values": {"volume": 31.13, "a": 7.537, "c": 10.961}, "vCPU_hours": 0.93, "longest_run": "Our DFT code, r²SCAN0 single point with band energies (10 atoms, 75 k-points, bands at 6 k-points): 1.9 min on 16 vCPUs (Intel Xeon)"}, {"method": "r²SCANh", "program": "our DFT code", "values": {"volume": 30.78, "a": 7.492, "c": 10.967}, "vCPU_hours": 0.57, "longest_run": "Our DFT code, r²SCANh single point with band energies (10 atoms, 75 k-points, bands at 2 k-points): 53 s on 16 vCPUs (Intel Xeon)"}]}, "without_a_value": [{"methods": ["OFR2 in VASP"], "why": "Our set-up doesn't run it."}]}